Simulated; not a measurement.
{"series": "cyclo[C(CH2CH3)CH2CH2CH2CH2CH]*, on the clean faces of conductors", "what_changes": "the face", "about": "These values are gathered from the members' own records, and the series may have further members that aren't given here. A pair of members is compared in the methods that have both. The methods disagree on it if two put it in opposite orders, each by more than any stated margin, and it's otherwise too close to tell if one is within that margin. Signs are counted likewise. A percentage is null where the mean size is within the margin. Agreement between methods doesn't show that they're right.", "quantities": [{"quantity": "the energy of cyclo[C(CH2CH3)CH2CH2CH2CH2CH](g) → cyclo[C(CH2CH3)CH2CH2CH2CH2CH]*, in eV", "methods_and_checks": ["Plane-wave PAW DFT. rev-vdW-DF2 made the structures and vibrations, from starts that learned potentials proposed, and r²SCAN+rVV10, optB88-vdW and RPBE are single points on those structures. optB88-vdW is close kin to rev-vdW-DF2, so their agreement shows little, and RPBE has no dispersion, so it binds large fragments too weakly. A star marks what is adsorbed. Each fragment is alone in its cell on a clean face, where a film that grows is crowded and rough. Energies are electronic, with no zero-point energy unless they say so. Against 9 binding energies of H, O and small molecules on Ru, Rh and Ir, derived from measurements, the mean absolute error was 0.33 eV (29% of the mean size) in rev-vdW-DF2, 0.49 (43%) in r²SCAN+rVV10, 0.33 (29%) in optB88-vdW and 0.29 (25%) in RPBE. In rev-vdW-DF2, all of them were too strong. RPBE's error is mostly that of NH₃ and two alkanes, which it binds too weakly or not at all. In rev-vdW-DF2, 7 differences between them of over 0.2 eV (0.61 on average) were 25% off, and 100% had the right sign. So rev-vdW-DF2 missed our pass mark (0.2 eV and 25%, with differences under 50% off and 85% right in sign). Trends between faces are barely tested. No measured case had a halogen, a precursor or a large ligand, or was on Mo or a compound."], "members": [{"member": "Mo(110)", "rev-vdW-DF2": -1.6, "r²SCAN+rVV10": -1.86, "optB88-vdW": -1.52, "RPBE": 0.23}, {"member": "Mo(111)", "rev-vdW-DF2": -1.47, "r²SCAN+rVV10": -1.79, "optB88-vdW": -1.41, "RPBE": 0.31}, {"member": "Mo(321)", "rev-vdW-DF2": -1.92, "r²SCAN+rVV10": -2.28, "optB88-vdW": -1.91, "RPBE": -0.35}, {"member": "Ru(0001)", "rev-vdW-DF2": -1.55, "r²SCAN+rVV10": -1.93, "optB88-vdW": -1.44, "RPBE": 0.44}, {"member": "Ru(10-11)", "rev-vdW-DF2": -1.63, "r²SCAN+rVV10": -2.01, "optB88-vdW": -1.53, "RPBE": 0.25}, {"member": "Ru(10-15)", "rev-vdW-DF2": -2.13, "r²SCAN+rVV10": -2.56, "optB88-vdW": -2.06, "RPBE": -0.34}], "agreement": {"margin": 0.05, "all methods but RPBE": {"on_each_member's_sign": {"agree": 6, "disagree": 0}, "on_each_pair's_order": {"agree": 12, "disagree": 1, "too_close_to_tell": 2}}, "all methods": {"on_each_member's_sign": {"agree": 2, "disagree": 4}, "on_each_pair's_order": {"agree": 11, "disagree": 2, "too_close_to_tell": 2}}, "r²SCAN+rVV10 against rev-vdW-DF2": {"on_each_member's_sign": {"agree": 6, "disagree": 0}, "on_each_pair's_order": {"agree": 13, "disagree": 0, "too_close_to_tell": 2}, "mean_difference": -0.355, "mean_absolute_difference_as_percent_of_the_mean_size": 20.7, "mean_absolute_difference_in_changes_between_members_as_percent_of_their_mean_size": 23.6}, "optB88-vdW against rev-vdW-DF2": {"on_each_member's_sign": {"agree": 6, "disagree": 0}, "on_each_pair's_order": {"agree": 12, "disagree": 0, "too_close_to_tell": 3}, "mean_difference": 0.0717, "mean_absolute_difference_as_percent_of_the_mean_size": 4.2, "mean_absolute_difference_in_changes_between_members_as_percent_of_their_mean_size": 14.2}, "RPBE against rev-vdW-DF2": {"on_each_member's_sign": {"agree": 2, "disagree": 4}, "on_each_pair's_order": {"agree": 11, "disagree": 1, "too_close_to_tell": 3}, "mean_difference": 1.81, "mean_absolute_difference_as_percent_of_the_mean_size": 105.2, "mean_absolute_difference_in_changes_between_members_as_percent_of_their_mean_size": 55.0}}}]}